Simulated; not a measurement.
{"formula": "Ca4(CN2)N2", "space_group": "Pnma", "property": "point defect", "of": {"defect": "Li on Ca's site", "site": ["Ca", "4c", 0.1133, 0.25, 0.1718]}, "method": {"name": "r²SCAN supercell at one k-point, searched from several starting structures in PBEsol, corrected for its size, and set against HSE06's band edges", "program": "VASP 6.6.1, with our DFT code for the band edges and the permittivity, and pydefect 0.10.1 for the correction", "known_error": "Twenty-four acceptors' levels were 0.26 eV from measured ones on average, and mostly too deep, and localised holes were up to 0.8 eV too deep; formation energies were 0.5 eV off for Schottky and Frenkel pairs, nearly all in halides, and a like calculation of neutral oxygen vacancies was 0.8 eV off."}, "notes": ["Each charge's spin was chosen at a k-point that splits degenerate levels, and in PBEsol unless another came close there, so a higher one may be the true one. Only the nearest neighbours are listed, so longer bonds may be left out. HSE06 often makes so wide a gap too narrow, by a few tenths of an eV or, in the widest, by over 2 eV, so levels may lie further from one edge or both than is given, and one just inside the true gap may be missed. The edges' error also passes into the formation energies of charged states, and of those with a shallow or localised carrier.", "The remaining notes are on the crystal's structure and ground state.", "The gap in r²SCAN is typically 20 to 30% too narrow, by our tests."], "caution": "Some of these results are doubtful; see the notes after them.", "values": {"host_band_gap_eV": 2.79, "stable_charges": [3, 0, -1], "transition_levels": [{"charges": "+3/0", "above_valence_band_eV": 0.51, "below_conduction_band_eV": 2.28}, {"charges": "0/-1", "above_valence_band_eV": 0.82, "below_conduction_band_eV": 1.96, "kind": "hole localised at the defect"}], "formation_energy_with_fermi_level_at_valence_band_top_eV": {"+3": -0.12, "+2": 0.56, "+1": 1.8, "0": 1.41, "-1": 2.23}, "formation_energy_with_fermi_level_in_mid_gap_eV": 0.84, "growth_for_these_energies": {"favours_the_defect": "most", "chemical_potentials_from_elements_at_0_K_eV": {"Li": -0.33, "Ca": -0.97}, "in_equilibrium_with": ["N₂ gas at 1000 K and 1 bar", "solid Li₂CN₂ from the Materials Project", "solid LiCaN from the Materials Project"]}, "unpaired_electrons": {"+3": 2, "0": 1, "-1": 0}, "capture_of_a_carrier": {"charge_before": 0, "captures": "electron", "zero_phonon_line_eV": 1.97, "relaxation_energy_eV": 0.58, "mean_phonon_energy_meV": 52, "huang_rhys_factor": 11.1, "classical_barrier_to_nonradiative_capture_eV": 0.83, "emission_peak_if_radiative_eV": 1.39, "emission_width_at_300_K_eV": 0.47}}, "structure": {"cell": {"a": 11.414, "b": 3.555, "c": 13.841}, "sites": [["Ca", "4c", 0.1133, 0.25, 0.1718], ["Ca", "4c", 0.1403, 0.25, 0.7605], ["Ca", "4c", 0.3764, 0.25, 0.8845], ["Ca", "4c", 0.3797, 0.25, 0.46], ["C", "4c", 0.3603, 0.25, 0.0873], ["N", "4c", 0.2332, 0.25, 0.3154], ["N", "4c", 0.2672, 0.25, 0.0423], ["N", "4c", 0.4543, 0.25, 0.1318], ["N", "4c", 0.5003, 0.25, 0.6167]], "relaxed_in": "r²SCAN", "starting_structure": "a calculated one from the Materials Project"}, "ground_state": {"method": "r²SCAN", "program": "our DFT code", "energy_above_hull_meV_per_atom": 0, "magnetic_order": "none"}, "notes_on_the_results": {"notes": ["Charges from +3 to −1 were calculated, in a supercell of 108 atoms whose images lie 10.7 Å apart. There, at one mean-value k-point, away from Γ, VASP relaxed 18 defect structures with PBEsol, and then, with r²SCAN, the best at each charge that the defect held. A relaxation stops, often at its first step in the second functional, once it is predicted to gain under 4 meV more in the first or 8 meV in the second, and that gain is counted. One that runs out of steps may have up to 50 meV left. The size correction (after Kumagai and Oba) uses a static permittivity of 14.1 to 16.0 by axis. Of three sites it is on the one that is lowest at a charge of −1, by 0.01 and 0.08 eV in PBEsol. Its other charges were started only there, and on another site its levels may differ. Of the four sites that Ca has, only three were calculated.", "Aligned by the mean electrostatic potential, HSE06's valence-band top lies 0.48 eV below r²SCAN's, and its conduction-band bottom 0.16 eV above r²SCAN's, whose gap is 2.14 eV with the supercell's settings. Unless it is said below, a deep level stays put while those edges move, so its depth changes by that edge's shift.", "The level (+3/0) takes more than one electron at once (negative U), and there the charge +2 lies 0.17 eV higher and +1 lies 0.90 eV higher. At the level (0/−1) the hole is localised on a pair of N that were 3.51 Å apart. Its energy is taken from the orbital that it empties, in the distorted cell with that orbital filled, since r²SCAN would spread it out, and moves with the valence-band top from r²SCAN to HSE06.", "At a charge of −1, it has 3 N at 2.16 to 2.64 Å, where Ca had 4 N at 2.33 to 2.51 Å (of which 1 N is now 2.73 Å away). At a charge of +3, with two unpaired electrons and 81% of the atoms' spin on two N, it has 4 N at 1.96 to 2.20 Å, where Ca had 4 N at 2.33 to 2.51 Å, and lies 0.6 Å off the site, and one N atom has moved 1.9 Å off its site, and two N have formed a bond of 1.28 Å. At a charge of 0 the defect has the localised hole. It is shared by two N, which close from 3.51 to 3.37 Å and hold 36% of its orbital each.", "At a charge of 0 the defect can capture an electron from the conduction-band bottom, which frees 1.97 eV. The atoms then move, by 1.7 amu^½ Å in mass-weighted distance, and give 0.58 eV to phonons, so the emission peaks at 1.39 eV. Of that relaxation, 0.23 eV is the correction for the cell's size, mostly for the ions' polarisation beyond it. The motion and its forces are only those within the cell. By the forces that set off that motion, the phonons' mean energy is 52 meV, and so the Huang–Rhys factor is 11. That makes the band 0.41 eV wide at half its height in the cold, and 0.47 eV at 300 K. The two states' parabolas cross 0.83 eV up, which is the classical barrier to capture without light. Any error in HSE06's gap passes into these energies. Stiff modes rule the phonons' mean energy, so the Huang–Rhys factor is a lower bound. The electron is taken from its band's edge, though by this method it first traps itself in this crystal, by 0.39 eV, which would lower the zero-phonon line by as much. In our tests in GaN, this method's emission peaks were 0.15 to 0.9 eV too low.", "By this method a hole also traps itself in the perfect crystal, by 0.31 eV, so no more than the rest of its depth binds it to the defect.", "N₂ is taken as no richer than at 1000 K and 1 bar, and all else is at 0 K. With the Fermi level less than 0.04 eV above the valence-band top, or less than 0.55 eV below the conduction-band bottom, its energy is below zero, so it would form until it had pushed the Fermi level back."]}, "run_times": {"this_property": ["Our DFT code, r²SCAN single point (36 atoms, 20 k-points): 26 s on 4 vCPUs (Intel Xeon Platinum 8259CL).", "Our DFT code, HSE06 single point with band energies (36 atoms, 24 k-points, bands at 1 k-point): 2.7 min on 32 vCPUs (Intel Xeon).", "Our DFT code, r²SCAN single point with band energies (36 atoms, 48 k-points, bands at 4 k-points): 22 s on 4 vCPUs (AMD EPYC 9R45).", "Our DFT code, r²SCAN DFPT Γ-point phonons, permittivity and Born charges with their ground state (36 atoms, 28 k-points, further k-points of its own for the field's response): 89 s on 16 vCPUs (AMD EPYC).", "pydefect, finite-size charge corrections, 27 runs: 2 to 9 s each on 4 vCPUs, summing to 87 s.", "Its runs, timed or not, include those on the perfect crystal, and any on an element, but not those behind its hull of competing phases."]}}